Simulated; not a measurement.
{"step": "SiCl4* → SiCl3* + Cl*", "covered_by": "O*, 12 in the cell, or 8.9 a nm²", "face": "Mo₃Si(110)", "about": "Part of a network of reactions for the thermal atomic layer deposition of Mo3Si on itself. The slab was cut from the crystal at rev-vdW-DF2's lattice (a = 4.891 Å), and is 6.7 Å thick, with its lowest 44% of atoms held and Si outermost. In rev-vdW-DF2 it had the lowest surface energy of 15 endings of 5 low-index faces that aren't polar, each in its smallest cell, at chemical potentials midway between those of the film's equilibria with its two neighbouring solids. In rev-vdW-DF2's tests of this slab with Cl, CO and an adatom, a finer k-mesh than the energies' moved an energy of adsorption by up to 0.008 eV (0.5%), a wider cell (where the site was the same) by 0.005 eV (0.3%), and more held layers by 0.05 eV (3.1%), where the percentages are of those energies' mean size.", "method": "Plane-wave PAW DFT in our DFT code. rev-vdW-DF2 made the structures and vibrations, from starts that learned potentials proposed, and r²SCAN+rVV10, optB88-vdW and RPBE are single points on those structures. optB88-vdW is close kin to rev-vdW-DF2, so their agreement shows little. RPBE has no dispersion, so it binds large fragments too weakly, to the slab and to each other. A star marks what is adsorbed. Energies are electronic, with no zero-point energy unless they say so. PET-MAD ran with D3 dispersion. The slab is Mo48Si24, with its lowest 32 atoms held, in a cell of 1.35 nm² by 25 Å, with a dipole correction. Its k-mesh is 2×2 shifted for structures and 3×3 shifted for energies, which are extrapolated from a Gaussian smearing of 0.2 eV. Each energy had a search for lower electronic states. rev-vdW-DF2's also tested for a magnet, and the other methods have spin only where it found one. In a bond or a structure the slab's atoms are marked (s) and the layer's (l), and z is from the slab's highest atom under the layer alone. Atoms count as bonded within 1.22 times the sum of their covalent radii plus 0.1 Å, and hollows of different stacking aren't told apart. Wavenumbers are with the slab held still, so by the reduced mass the stretch of a bond to one of its atoms is too low, by up to about half where that atom is much the lighter. The layer is held still too, so the stretch of a heavy atom's bond to one of its light atoms can be several times too low. The layer's copies are spectators, and whatever the equation names is added to them. Every structure has that same count, which stay whole on the slab but are arranged anew, and its energy is taken against the layer alone, as its own search arranged it, which needn't be the lowest way. What is added can squeeze the spectators into the rest of a small cell, which can cost more than on a wide face at this coverage. Only a metal atom that is added, bare or in a complex, may bond to spectators, and not if one of its ligands is their like. Any other bond to one counts as another species, and so as another step. Whether such a layer would form, or last at a process's temperature, isn't tested here. Each reactant and product is at its lowest found, in a cell of its own with the whole layer. But SiCl4* was sought by landing the free molecule, so a lower form may lie behind a barrier. A path may pass through such a form, and the values still count from the given one.", "the_layer_alone_in_rev-vdW-DF2": {"copies_by_their_bonds": {"O to 2 Mo and 1 Si": 12}}, "search": "The learned potential PET-MAD began 18 scans and 40 guesses with the bonds half made, tried tops in 80 further arrangements of the spectators, and refined the lowest. DFT tried 3 of its lowest paths, and a lower one may exist. Moves between sites, of the spectators too, are taken to be faster than the step.", "known_errors": ["Against 15 barriers of small molecules on Ru, Rh, Ir and NiAl, derived from measurements (three are those of functionals that match molecular beams, one of them RPBE), the mean absolute error was 0.41 eV (46% of the mean size) in rev-vdW-DF2, 0.50 (55%) in r²SCAN+rVV10, 0.35 (39%) in optB88-vdW and 0.16 (18%) in RPBE. On average rev-vdW-DF2 put the 7 from the gas 0.56 eV (77%) too low, the 5 splittings on the surface 0.29 eV (31%) too low and the 3 recombinations 0.28 eV (22%) too high. In rev-vdW-DF2, 29 differences between them of over 0.2 eV (0.87 on average) were 58% off, and 86% had the right sign. So rev-vdW-DF2 missed our pass mark (0.2 eV and 25%, with differences under 50% off and 85% right in sign). RPBE met it. Trends between faces are barely tested. No measured case had a halogen, a precursor or a large ligand, or was on Mo or a silicide.", "That check is of clean faces. Among spectators only two values were checked, water's binding among O on Ru and CO's barrier to burning among O on Rh (with 0.44 of a layer, against the measured 0.5), and the mean absolute error was 0.18 eV (20% of the mean size) in rev-vdW-DF2, 0.33 (37%) in r²SCAN+rVV10, 0.18 (21%) in optB88-vdW and 0.27 (30%) in RPBE. These are too few for a pass.", "A lower arrangement may exist. A fragment that is no step's reactant has seldom had such a start.", "Of 161 random states and tops on covered faces, a search twice as long from another seed found one lower by over 0.1 eV for 29 (18%), by 1.12 eV at most, and only a higher one for 25. It found one for 1 of the 2 that had none.", "In 14 random cases with no spin in the narrower cells, VASP's r²SCAN+rVV10 gave the saddles' heights over their two ends within 0.008 eV of this program's on average (1.0% of their mean size), and 0.04 eV at worst."], "outcome": "The top is a saddle that was converged on DFT's forces, with a negative curvature along its mode. DFT relaxations from its two sides gave the structures before and after it. Those could stop at 0.05 eV/Å, so either may be a shelf and no true minimum.", "top_above_the_reactants_eV": {"covered": {"rev-vdW-DF2": 1.25, "r²SCAN+rVV10": 1.31, "optB88-vdW": 1.31, "RPBE": 1.67, "range": "0.42 eV, 30% of their mean size (0.06 eV without RPBE)"}, "clean": {"rev-vdW-DF2": 0.26, "r²SCAN+rVV10": 0.35, "optB88-vdW": 0.33, "RPBE": 0.62}}, "top_above_the_free_molecule_eV": {"covered": {"rev-vdW-DF2": 0.79, "r²SCAN+rVV10": 0.8, "optB88-vdW": 0.69, "RPBE": 1.93, "range": "1.24 eV, 118% of their mean size (0.11 eV without RPBE)", "signs": "agree"}, "clean": {"rev-vdW-DF2": -0.17, "r²SCAN+rVV10": -0.12, "optB88-vdW": -0.21, "RPBE": 0.92}}, "top_above_the_products_eV": {"covered": {"rev-vdW-DF2": 1.77, "r²SCAN+rVV10": 1.81, "optB88-vdW": 1.9, "RPBE": 1.79, "range": "0.13 eV, 7% of their mean size (0.13 eV without RPBE)"}, "clean": {"rev-vdW-DF2": 1.47, "r²SCAN+rVV10": 1.39, "optB88-vdW": 1.47, "RPBE": 1.41}}, "reaction_energy_eV": {"covered": {"rev-vdW-DF2": -0.52, "r²SCAN+rVV10": -0.5, "optB88-vdW": -0.6, "RPBE": -0.12, "range": "0.48 eV, 110% of their mean size (0.10 eV without RPBE)", "signs": "agree"}, "clean": {"rev-vdW-DF2": -1.21, "r²SCAN+rVV10": -1.04, "optB88-vdW": -1.14, "RPBE": -0.78}}, "rise_of_the_top_from_the_clean_face_eV": {"rev-vdW-DF2": 0.96, "r²SCAN+rVV10": 0.92, "optB88-vdW": 0.9, "RPBE": 1.01, "range": "0.11 eV, 12% of their mean size (0.06 eV without RPBE)", "signs": "agree"}, "rates": {"about": "By transition-state theory, at kT/h over the highest in free energy of the top and the two sides, with no tunnelling, diffusion or count of equivalent paths. Where two fragments meet, a constant is per site, and is to be multiplied by both coverages. The adsorbate's atoms vibrate harmonically on a rigid slab, with imaginary modes and those under 50 cm⁻¹ raised to that, which understates the entropy of what is loosely bound. They leave out the layer's own vibrations and the entropy of its arrangements.", "°C": [200, 300, 400], "forward": {"rev-vdW-DF2_zero_point_change_to_the_top_eV": -0.03, "rev-vdW-DF2_prefactor_over_the_top_at_300_°C_per_s": "1.0e+12", "log10_rate_constant_per_s": {"rev-vdW-DF2": [-1.1, 1.2, 2.9], "r²SCAN+rVV10": [-1.7, 0.7, 2.4], "optB88-vdW": [-1.7, 0.7, 2.4], "RPBE": [-5.5, -2.4, -0.3], "range": [4.4, 3.6, 3.2], "range_without_RPBE": [0.6, 0.5, 0.5]}}, "backward": {"rev-vdW-DF2_zero_point_change_to_the_top_eV": -0.02, "rev-vdW-DF2_prefactor_over_the_top_at_300_°C_per_s": "3.0e+12", "log10_rate_constant_per_s": {"rev-vdW-DF2": [-6.2, -3.0, -0.7], "r²SCAN+rVV10": [-6.7, -3.3, -1.0], "optB88-vdW": [-7.7, -4.1, -1.7], "RPBE": [-6.4, -3.1, -0.8], "range": [1.5, 1.1, 1.0], "range_without_RPBE": [1.5, 1.1, 1.0]}}, "from_the_gas": {"about": "Of an ideal gas that is trapped at every collision, and then either leaves or takes this step, on 15 sites a nm². It assumes a free way to where the path begins, which may be a ready hole in the layer, so the real chance may be orders of magnitude lower.", "collisions_per_site_and_s_at_10_Pa": [6200.0, 5600.0, 5200.0], "log10_chance_per_collision_if_the_way_in_is_free": {"rev-vdW-DF2": [-12.4, -10.8, -9.6], "r²SCAN+rVV10": [-12.6, -10.9, -9.7], "optB88-vdW": [-11.4, -9.9, -8.9], "RPBE": [-24.6, -20.8, -18.1], "range": [13.2, 10.9, 9.2], "range_without_RPBE": [1.2, 1.0, 0.8]}}}, "in_rev-vdW-DF2": {"apart": {"SiCl4*": "it lies clear of the slab", "Cl*": "Cl to 1 Si", "SiCl3*": "Si to 1 Si"}, "along_the_path": {"before": {"eV_against_the_top_on_the_structures_mesh": -0.69, "parting_Si2–Cl3_Å": 2.07, "bonded": "no bond to the slab"}, "top": {"eV_against_the_top_on_the_structures_mesh": 0.0, "parting_Si2–Cl3_Å": 2.29, "bonded": "Si to 1 Si; Cl to 1 Mo"}, "after": {"eV_against_the_top_on_the_structures_mesh": -1.28, "parting_Si2–Cl3_Å": 4.29, "bonded": "Si to 1 Si; Cl to 1 Mo and 1 Si; Cl to 1 Si"}}, "at_the_top": {"bonds_to_the_slab_Å": {"Si2–Si(s)": [2.81], "Cl3–Mo(s)": [2.58]}, "own_bonds_Å": {"Cl1–Si2": 2.05, "Si2–Cl3": 2.29, "Si2–Cl4": 2.07, "Si2–Cl5": 2.1}, "bader_charge_e": -0.24, "bader_charges_e": {"Cl1": -0.69, "Si2": 2.45, "Cl3": -0.62, "Cl4": -0.7, "Cl5": -0.69}, "work_function_eV": {"the_layer_alone": 5.59, "with_it": 5.78}, "wavenumbers_cm-1": "93i 29 35 56 76 91 122 145 170 198 247 255 425 486 551", "to_the_nearest_spectators_Å": ["Cl1–O(l) 3.24", "Cl3–O(l) 3.27", "Cl1–O(l) 3.45"], "structure_Å": "Cl1 0.00 0.00 3.00; Si2 -2.02 0.27 2.76; Cl3 -2.89 -1.71 2.01; Cl4 -2.84 -0.12 4.63; Cl5 -2.53 2.30 2.63; Si(s) -1.65 0.47 -0.02; Mo(s) -3.10 -1.73 -0.56; O(l) 1.66 -1.05 0.43; O(l) -0.31 -3.33 0.80; O(l) 0.96 2.15 0.48"}}, "notes": ["On the clean face, the reactants are still whole on both sides of the saddle, so it only changes how they're bound.", "In RPBE the reactant lies above the free molecule at this structure, so barriers and rates from that state mean little there."], "notes_on_the_results": {"doubts": ["Cl*, with the layer, moves an atom of the slab by about 0.93 Å, so it doesn't simply lie on the face as that was cut."]}, "run_times": ["a search for a fragment's layers with the learned potential PET-MAD (104 atoms): 3,660 s on 16 vCPUs (AMD EPYC).", "anneals by molecular dynamics, and relaxations with a learned potential, and not DFT (84 atoms): 90 s on one shared H100.", "relaxations with a learned potential, and not DFT (84 atoms): 1 s on one shared H100.", "rev-vdW-DF2 relaxation of a slab in our DFT code, 5 runs (84 atoms): 78 to 107 s each on 16 vCPUs (AMD EPYC, Intel Xeon).", "rev-vdW-DF2 single point on a slab in our DFT code, with a search for lower electronic states, 4 runs (84 to 89 atoms): 28 to 1,236 s each on 16 vCPUs (AMD EPYC, Intel Xeon).", "a search for a fragment's poses with the learned potential PET-MAD (77 atoms): 465 s on 16 vCPUs (AMD EPYC).", "a search for a step's saddles with the learned potential PET-MAD, 2 runs (77 to 89 atoms): 1,714 to 2,676 s each on 16 vCPUs (AMD EPYC, Intel Xeon).", "a search for a fragment's poses among spectators with the learned potential PET-MAD (89 atoms): 288 s on 16 vCPUs (Intel Xeon).", "rev-vdW-DF2 search for a saddle and its ends in our DFT code, with the learned potential PET-MAD choosing the steps (89 atoms): 1,804 s on 16 vCPUs (Intel Xeon).", "r²SCAN+rVV10 single point on a slab in our DFT code, with a search for lower electronic states, 2 runs (84 to 89 atoms): 522 to 531 s each on 16 vCPUs (Intel Xeon).", "optB88-vdW single point on a slab in our DFT code, with a search for lower electronic states, 2 runs (84 to 89 atoms): 56 to 74 s each on 16 vCPUs (AMD EPYC, Intel Xeon).", "RPBE single point on a slab in our DFT code, with a search for lower electronic states, 2 runs (84 to 89 atoms): 46 to 63 s each on 16 vCPUs (AMD EPYC, Intel Xeon).", "rev-vdW-DF2 force constants of an adsorbate by finite differences in our DFT code (89 atoms): 497 s on 16 vCPUs (AMD EPYC)."]}